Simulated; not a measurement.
{"formula": "Ba8Pd3Pt", "space_group": "R-3m", "property": "electric field gradients and quadrupole couplings", "method": {"name": "r²SCAN+rVV10", "program": "our DFT code", "known_error": "These runs use's own PAW data, which differ from the ground state's."}, "notes": ["The gradients are for atoms at rest. Vzz is the tensor's principal value of largest size. A coupling is the size of eQVzz/h, for the isotope's tabulated quadrupole moment Q (Stone, IAEA, INDC(NDS)-0833, 2021). A site's number counts its element's sites in the structure's order.", "Spin–orbit coupling is left out, which can move the gradients at and beside Pt. In our tests it moved some heavy elements' by next to nothing, and Bi's in Bi₂Se₃ by over half.", "We haven't compared a gradient at Pt with measurement, so the known error doesn't cover it."], "caution": "Some of these results are doubtful; see the notes after them.", "values": {"sites": {"Ba1": {"Vzz_1e21_V_per_m2": 1.21, "asymmetry": 0.0, "isotope": "137Ba", "quadrupole_coupling_size_MHz": 6.91, "highest_NQR_line_MHz": 3.45}, "Ba2": {"Vzz_1e21_V_per_m2": 1.38, "asymmetry": 0.49, "isotope": "137Ba", "quadrupole_coupling_size_MHz": 7.88, "highest_NQR_line_MHz": 4.1}, "Pd": {"Vzz_1e21_V_per_m2": -1.51, "asymmetry": 0.41, "isotope": "105Pd", "quadrupole_coupling_size_MHz": 24.2, "highest_NQR_line_MHz": 7.03}, "Pt": {"Vzz_1e21_V_per_m2": -3.13, "asymmetry": 0.0, "Vzz_axis": "along c"}}}, "structure": {"cell": {"a": 9.151, "c": 22.102}, "sites": [["Ba", "6c", 0, 0, 0.2434], ["Ba", "18h", 0.1649, 0.8351, 0.5768], ["Pd", "9d", 0.5, 0, 0.5], ["Pt", "3b", 0, 0, 0.5]], "relaxed_in": "r²SCAN+rVV10", "starting_structure": "a calculated one from the Alexandria database"}, "ground_state": {"method": "r²SCAN+rVV10", "program": "our DFT code", "energy_above_hull_meV_per_atom": 3, "magnetic_order": "none"}, "notes_on_the_results": {"notes": ["By Löwdin's projections in our DFT code, Pt's d orbitals hold 9.19 electrons, and dxy + dx²−y² − (dxz + dyz)/2 − dz² is 0.00, with z along the axis of Vzz. These counts move charge from anions to cations, so they compare only between sites with like neighbours, and to about 0.03 electron. A positive imbalance makes Vzz more positive, but uneven p orbitals, which aren't counted, often outweigh it.", "The gradient at Pd and Pt is what is left of large parts that cancel. In our repeats of gradients over 0.3 × 10²¹ V/m² that passed our other checks, our DFT code's and VASP's sizes differed by over a quarter at 3 of 36 sites of Pd.", "At Ba1, Ba2 and Pd, a coarser mesh of k-points may change the gradient by up to a quarter, or by 0.04 × 10²¹ V/m² where it is small."]}, "run_times": {"this_property": ["Our DFT code, r²SCAN+rVV10 single point with electric field gradients (12 atoms, 7×7×7 k-mesh): 71 s on 4 vCPUs (Intel Xeon).", "Our DFT code, r²SCAN+rVV10 single point with electric field gradients on a coarser k-mesh as a check (12 atoms, 6×6×6 k-mesh): 87 s on 4 vCPUs (Intel Xeon).", "Our DFT code, r²SCAN+rVV10 single point (12 atoms, 6×6×6 k-mesh): 25 s on 16 vCPUs (AMD EPYC).", "Together these used 17 vCPU-minutes."]}}